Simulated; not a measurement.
{"formula": "Mg2Ag6Ga", "space_group": "P4_2/mnm", "property": "orbital make-up of the electronic states", "method": {"name": "r²SCAN, with Löwdin's projections of the states", "program": "our DFT code", "known_error": "In our tests on 61 crystals, our DFT code and VASP agreed within 0.05 eV on a centre and 1 point on a share nine times in ten, but another choice of orbitals often changes a share by 10 to 60% of itself, and typically moves a centre by 0.1 eV, or by 0.3 for an early metal's d and 0.7 for a metal's p."}, "notes": ["Our DFT code projects the states on free atoms' orbitals, made orthogonal by Löwdin's method, and our own script averages over energy, so counts and shares are approximate.", "A shell's centre is the mean energy of the middle 80% of its filled states, over all its element's atoms, and its marks are the means around their 10% and 90% points. Its count includes its share of the bonds, so a formally empty shell has one too.", "Energies are from the Fermi level, and states are counted down to −12 eV, or −17 for Ga 4s and Ga 4p. A shell may have gaps between its marks, so its centre is a mean and needn't be a level. Weight in a distant band can pull a mark far out, and the centre too.", "Densities of states are of both spins, and are converged to about 5%, except beside narrow peaks and in dips. Those at the Fermi level are averaged over about 0.1 eV, so beside a steep edge they take in its tail."], "caution": "Some of these results are doubtful; see the notes after them.", "values": {"filled_shells": {"Ag 4d": {"electrons_per_atom": 9.9, "centre_eV": -5.26, "lower_mark_eV": -6.4, "upper_mark_eV": -4.1}, "Ga 4s": {"electrons_per_atom": 1.5, "centre_eV": -6.63, "lower_mark_eV": -8.9, "upper_mark_eV": -1.6}, "Ga 4p": {"electrons_per_atom": 3.1, "centre_eV": -3.25, "lower_mark_eV": -6.6, "upper_mark_eV": -0.6}}, "states_at_the_fermi_level_per_eV_per_atom": 0.23, "mean_states_per_eV_per_atom_in_ranges_from_the_fermi_level": {"−1.5 to 0 eV": 0.27, "−0.3 to 0 eV": 0.24, "0 to 0.3 eV": 0.27, "0 to 1.5 eV": 0.24}, "shares_at_the_fermi_level_percent": {"Ga 4p": 24, "Ag 4d": 10, "Ga 4s": 3, "the rest": 64}, "states_at_the_fermi_level_per_eV_per_atom_of_its_element": {"Ag 4d": 0.034, "Ga 4s": 0.06, "Ga 4p": 0.5}}, "structure": {"cell": {"a": 8.458, "c": 4.326}, "sites": [["Mg", "4f", 0.3066, 0.3066, 0], ["Ag", "4g", 0.3629, 0.6371, 0], ["Ag", "8i", 0.0241, 0.6673, 0], ["Ga", "2a", 0, 0, 0]], "relaxed_in": "r²SCAN", "starting_structure": "a calculated one from the Alexandria database"}, "ground_state": {"method": "r²SCAN", "program": "our DFT code", "energy_above_hull_meV_per_atom": 2, "magnetic_order": "none"}, "notes_on_the_results": {"notes": ["Within 1.5 eV of the Fermi level the density of states, per eV and atom and averaged over about 0.1 eV, is highest (0.35) at −1.10 eV. Within 1.5 eV of the Fermi level it is lowest (0.19) at +1.00 eV.", "The rest of the states lies in shells that aren't named, such as most elements' outer s, or in no orbital, as between the atoms. At the Fermi level it is so large that the named shells are a poor description. Most metals' empty p shells aren't projected on, so their neighbours' counts and shares take in part of that weight."]}, "run_times": {"this_property": ["Our DFT code, r²SCAN single point with density of states (18 atoms, 200 k-points, 960-point k-mesh for the density of states): 31 s on 16 vCPUs (AMD EPYC)."]}}